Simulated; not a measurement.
{"formula": "Ti3Ta2Mo", "space_group": "P-1", "property": "relaxed structure and formation energy", "method": {"name": "r²SCAN", "program": "dft", "known_error": "On alloys and other crystals with few anions or none in our tests, it missed measured formation enthalpies by 0.05 eV per atom and volumes by 1.5% on average. Its competing phases and elements may have used any of our builds. Put on one zero, their energies agreed within 0.13 meV per atom in nine of ten, but about one magnetic run in fifty ended in another state."}, "notes": ["A learned potential took the relaxation's first steps, and DFT finished it. No distortion of lower symmetry was looked for, except any that an order of spins or orbitals brings, so the crystal may be unstable against one.", "The values with spin–orbit coupling rest on a further run, with no atom moved. All the others leave it out.", "The hull is built from a list of measured and predicted phases of these elements, in the same method. Most of those were relaxed by a learned potential and then loosely by DFT, which in a few left the potential's cell as it was.", "In our tests the cohesive energies of 22 transition metals missed by 0.4 eV per atom on average, and a compound carries its elements' errors in proportion.", "The states at the Fermi level are averaged over about 0.1 eV.", "A label such as Ti1 counts that element's sites, in the structure's order.", "The formation energy is relative to ω-Ti (lower in r²SCAN than its usual form), bcc Ta and bcc Mo.", "Our list of phases has no other structure of this formula, so none was compared."], "structure": {"cell": {"a": 5.332, "b": 5.35, "c": 7.371, "alpha": 98.9, "beta": 97.08, "gamma": 95.51}, "sites": [["Ti", "2i", 0.1013, 0.4613, 0.1962], ["Ti", "2i", 0.1552, 0.1031, 0.8808], ["Ti", "2i", 0.3772, 0.0467, 0.2695], ["Ta", "2i", 0.1321, 0.7904, 0.5347], ["Ta", "2i", 0.375, 0.3767, 0.6276], ["Mo", "2i", 0.38, 0.6906, 0.9557]], "relaxed_in": "r²SCAN", "before_relaxation": {"source": "a calculated one from the Alexandria database", "space_group": "P-1", "cell": {"a": 5.341, "b": 5.375, "c": 7.367, "alpha": 98.7, "beta": 97.3, "gamma": 95.38}, "sites": [["Ti", "2i", 0.1031, 0.4615, 0.1961], ["Ti", "2i", 0.1526, 0.1065, 0.8797], ["Ti", "2i", 0.3776, 0.0453, 0.2706], ["Ta", "2i", 0.1308, 0.7907, 0.5347], ["Ta", "2i", 0.3752, 0.3776, 0.6277], ["Mo", "2i", 0.3792, 0.6927, 0.956]]}}, "values": {"formation_energy_eV_per_atom": -0.001, "energy_above_hull_meV_per_atom": 78, "cohesive_energy_eV_per_atom": 5.93, "band_gap_eV": 0.0, "states_at_fermi_level_per_eV_per_atom": 1.28, "unenhanced_sommerfeld_coefficient_mJ_per_K2_per_mol_of_atoms": 3.01, "density_g_per_cm3": 9.76, "volume_Å3_per_atom": 17.06, "magnetic_order": "none", "formation_energy_with_spin_orbit_eV_per_atom": -0.005, "band_gap_with_spin_orbit_eV": 0.0, "states_at_fermi_level_with_spin_orbit_per_eV_per_atom": 1.28, "dimensions_of_bonding": 3, "is_polar": false, "nearest_neighbours_Å": {"Mo–Mo": 2.63, "Ti–Mo": 2.67, "Ta–Mo": 2.72, "Ti–Ta": 2.8}, "neighbours": {"Ti1": "3 Mo (1 at 2.67, 1 at 2.80 and 1 at 3.24 Å), 5 Ta at 2.80 to 3.45 Å and 6 Ti at 2.84 to 3.27 Å", "Ti2": "3 Mo (1 at 2.67, 1 at 2.71 and 1 at 3.19 Å), 3 Ta (1 at 2.81, 1 at 2.84 and 1 at 3.41 Å) and 7 Ti at 2.83 to 3.13 Å", "Ti3": "2 Mo at 2.70 and 2.76 Å, 6 Ta at 2.82 to 3.35 Å and 5 Ti at 2.86 to 3.27 Å", "Ta1": "7 Ti (5 at 2.80 to 2.92 and 2 at 3.35 to 3.41 Å), 6 Ta at 2.80 to 3.22 Å and 1 Mo at 3.36 Å", "Ta2": "2 Mo at 2.72 and 3.27 Å, 5 Ta at 2.80 to 3.21 Å and 7 Ti at 2.84 to 3.45 Å", "Mo": "2 Mo at 2.63 and 3.37 Å, 8 Ti (6 at 2.67 to 2.80 and 2 at 3.19 to 3.24 Å) and 3 Ta (1 at 2.72, 1 at 3.27 and 1 at 3.36 Å)"}, "lowest_mixture_of_other_formulas": [{"formula": "Ta2Mo", "space_group": "I4/mmm", "share_of_atoms": 0.5, "formation_energy_eV_per_atom": -0.158, "structure_is_from": "Alexandria"}, {"formula": "Ti", "share_of_atoms": 0.5}], "energy_above_that_mixture_meV_per_atom": 78}, "notes_on_the_results": {"notes": ["No lower state came from starting with parallel or opposed spins."]}, "run_times": {"relaxation_and_ground_state": ["The learned potential PET-MAD, first guess at the structure, which DFT may not use (12 atoms): 15 s on 4 vCPUs (AMD EPYC).", "r²SCAN single point (12 atoms, 60 k-points, spin-polarised): 36 s on 4 vCPUs (AMD EPYC).", "r²SCAN single point, 20 runs (12 atoms): from 10 s (196 k-points, light settings) to 35 s (196 k-points, spin-polarised, light settings) on 16 vCPUs (AMD EPYC), summing to 6.8 min.", "r²SCAN relaxation, 2 runs (12 atoms): 27 s (196 k-points, 8 steps) and 44 s (480 k-points, 4 steps) on 16 vCPUs (AMD EPYC).", "r²SCAN single point with band energies (12 atoms, 240 k-points, bands at 562 k-points): 27 s on 16 vCPUs (AMD EPYC).", "r²SCAN single point with density of states (12 atoms, 96 k-points, 768-point k-mesh for the density of states): 12 s on 16 vCPUs (AMD EPYC).", "r²SCAN+SOC single point with density of states (12 atoms, 96 k-points, 768-point k-mesh for the density of states): 87 s on 16 vCPUs (AMD EPYC).", "Together these used 2.8 vCPU-hours."]}}